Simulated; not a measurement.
{"formula": "CuIn3P2Te2", "space_group": "P-4m2", "property": "point defect", "of": {"defect": "Fe on Cu's site"}, "method": {"name": "HSE06 supercell at one k-point, with the atoms held where r²SCAN+rVV10 left them after a search in PBEsol, and corrected for its size", "program": "VASP 6.6.1, with our DFT code for the band gap and the permittivities, and pydefect 0.10.1 for the correction", "known_error": "Twelve levels of V to Ni in five semiconductors, none an oxide or halide, lay 0.2 eV too near the valence band on average and up to 0.75."}, "notes": ["Where Fe has a partly filled d or f shell, its levels are less sure, since its structures and spins come from semilocal functionals, and a hybrid too can misplace such a shell.", "Only the nearest neighbours are listed, so longer bonds may be left out.", "The remaining notes are on the crystal's structure and ground state.", "The ground state's two gaps alone don't show whether spin–orbit coupling has inverted the bands.", "r²SCAN+rVV10 puts Cu's and Ag's filled d levels too high, so such a compound's gap is typically 0.6 to 1.1 eV too narrow, and can close.", "With spin–orbit coupling a gap in r²SCAN+rVV10 is usually too narrow, unless the bands are inverted, so it needn't be nearer the real one than the gap without."], "caution": "Some of these results are doubtful; see the notes after them.", "values": {"host_band_gap_eV": 0.8, "stable_charges": [1, 0], "further_charges_may_be_stable": true, "transition_levels": [{"charges": "+1/0", "above_valence_band_eV": null, "below_conduction_band_eV": null}]}, "structure": {"cell": {"a": 4.262, "c": 12.137}, "sites": [["Cu", "1a", 0, 0, 0], ["In", "1d", 0, 0, 0.5], ["In", "2f", 0.5, 0.5, 0.2639], ["P", "2g", 0, 0.5, 0.3817], ["Te", "2g", 0, 0.5, 0.8845]], "relaxed_in": "r²SCAN+rVV10", "starting_structure": "a calculated one, made by putting other elements into a structure from the Materials Project or the Crystallography Open Database and relaxing it with the learned potential PET-OMat"}, "ground_state": {"method": "r²SCAN+rVV10", "program": "our DFT code", "energy_above_hull_meV_per_atom": 12, "magnetic_order": "none"}, "notes_on_the_results": {"notes": ["Charges from +3 to −3 were calculated, in a supercell of 48 atoms whose images lie 9.5 Å apart. There, at one mean-value k-point, away from Γ, VASP relaxed 34 defect structures with PBEsol, and then, with r²SCAN+rVV10, the best at each charge that the defect held. A relaxation stops, often at its first step in the second functional, once it is predicted to gain under 4 meV more in the first or 8 meV in the second, and that gain is counted. One that runs out of steps may have up to 50 meV left. The size correction (after Kumagai and Oba) uses a static permittivity of 12.0 to 12.2 by axis, from our DFT code's perturbation theory with r²SCAN. That functional gives this crystal a direct gap of only 0.32 eV, so the permittivity is a rough one, from a coarse k-mesh that avoids the points of high symmetry.", "VASP then ran HSE06 on four of the defect's structures and on the perfect cell, with the atoms held. Those are the states that were stable in r²SCAN or might become so, with any other spin that lay lowest in PBEsol but that neither of the two could hold, and the hybrid hasn't tested any other charge. The valence-band top is the perfect cell's highest level, moved by r²SCAN's step from its k-point to the true top, and the gap of 0.8 eV is HSE06's by our DFT code. These values leave out spin–orbit coupling, which narrows the ground state's gap by 0.12 eV.", "As the Fermi level rises through the gap, the defect's charge goes from +1 to 0. (+1/0) isn't settled: at a charge of 0, a further electron may well be held like the one before it, but this method can't show by how much. It isn't known whether the defect can turn negative.", "Counting from the valence-band top, the study from r²SCAN+rVV10's energies, in the same gap, has (+1/0) at 0.70 eV.", "At a charge of +1, with four unpaired electrons and 95% of the atoms' spin on one Fe, it has 4 Te at 2.61 Å, where Cu had 4 Te at 2.55 Å.", "In HSE06 some of the charge is in a band at a charge of +3 and −3, so those are left out.", "These further numbers aren't settled. By HSE06's own states, at +3, +1, 0 and −3, (+1/0) lies 0.11 eV inside the conduction band."]}, "run_times": {"this_property": ["Our DFT code, r²SCAN single point, 2 runs (8 atoms): 10 s (50 k-points) and 14 s (243 k-points) on 4 vCPUs (AMD EPYC).", "Our DFT code, r²SCAN single point with band energies, 4 runs (8 atoms): from 10 s (147 k-points, bands at 4 k-points) to 25 s (100 k-points, bands at 78 k-points) on 4 vCPUs (AMD EPYC), summing to 58 s.", "Our DFT code, HSE06 single point with band energies (8 atoms, 147 k-points, bands at 3 k-points): 2.2 min on 16 vCPUs (AMD EPYC).", "Our DFT code, HSE06 single point (8 atoms, 147 k-points): 69 s on 16 vCPUs (AMD EPYC).", "Our DFT code, r²SCAN DFPT permittivity and Born charges with their ground state (8 atoms, 36 k-points): 4.1 min on 4 vCPUs (AMD EPYC).", "Our DFT code, r²SCAN DFPT Γ-point phonons with their ground state (8 atoms, 36 k-points): 12 min on 4 vCPUs (AMD EPYC).", "pydefect, finite-size charge corrections, 41 runs: 2 to 3 s each on 4 vCPUs, summing to 96 s.", "Its runs, timed or not, include those on the perfect crystal, and the semilocal search for the defect's structures."]}}